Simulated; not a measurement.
{"formula": "MgCdSn2As4", "space_group": "I-4", "property": "band gap", "method": {"name": "HSE06, without phonons or spin–orbit coupling, but for the values that name the coupling", "program": "dft"}, "notes": ["The change that spin–orbit coupling makes to the gap is from HSE06 made self-consistent with it.", "In our tests on 16 gaps under 4 eV, HSE06 with the coupling was 0.2 eV narrower than measured on average, and it can be 1 eV narrower in an ionic crystal."], "values": {"band_gap_eV": 0.84, "gap_type": "direct", "valence_top_at": "Γ", "conduction_bottom_at": "Γ", "least_direct_gap_eV": 0.84, "band_gap_with_spin_orbit_eV": 0.75, "least_direct_gap_with_spin_orbit_eV": 0.75}, "structure": {"cell": {"a": 6.095, "c": 11.903}, "sites": [["Mg", "2a", 0, 0, 0], ["Cd", "2c", 0, 0.5, 0.25], ["Sn", "2b", 0, 0, 0.5], ["Sn", "2d", 0, 0.5, 0.75], ["As", "8g", 0.2469, 0.252, 0.8765]], "relaxed_in": "r²SCAN+rVV10", "starting_structure": "a calculated one from the Open Quantum Materials Database"}, "ground_state": {"method": "r²SCAN+rVV10", "program": "dft", "energy_above_hull_meV_per_atom": 0, "band_gap_eV": 0.54, "band_gap_with_spin_orbit_eV": 0.47, "magnetic_order": "none"}, "notes_on_the_results": {"on_the_method": {"known_error": "In our tests on 27 semiconductors to which it gave under 1 eV, HSE06 missed the measured gap by 0.2 eV on average."}}, "run_times": {"this_property": ["HSE06 single point, 2 runs (8 atoms): 18 s (16 k-points) and 37 s (75 k-points) on 16 vCPUs (AMD EPYC).", "HSE06+SOC single point (8 atoms, 16 k-points): 99 s on 16 vCPUs (AMD EPYC).", "Together these used 41 vCPU-minutes."]}}